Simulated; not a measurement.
{"formula": "Fe2B2O5", "space_group": "P-1", "property": "infrared spectrum", "method": {"name": "r²SCAN+U (U = 2.5 eV on Fe), from the harmonic vibrations at Γ and the Born charges, with those charges from Berry phases, and with the electronic permittivity in HSE06", "program": "dft", "known_error": "In our tests of r²SCAN on 200 measured infrared and Raman lines of 41 crystals, half of the frequencies were within 1.6% and nine in ten within 7%, soft ones worst, but no intensity was compared with a measurement; none of those tests was on a magnet."}, "notes": ["In our tests HSE06's electronic permittivity was 5% below the measured one in MnO, and 7 to 25% below PBEsol+U's in four oxides.", "By symmetry, the optical modes are 27Ag, seen in Raman spectra alone; and 24Au, seen in infrared spectra alone.", "Only a few kinds of bond are examined in naming a mode's motion, so it may also stretch others.", "The lines are at their harmonic, transverse frequencies. Stability away from Γ wasn't calculated. Intensities are areas, averaged over directions and for a mole of the formula as it's written. A relative one has the largest as 100, and is null where symmetry forbids the line. Only the main shares of the kinetic energy are given.", "The remaining notes are on the crystal's structure and ground state.", "In our tests on oxides, the gap in r²SCAN with a U missed measured ones by 0.5 eV on average, and was about as often too wide as too narrow.", "r²SCAN+U can choose the wrong magnetic order, or give one to a crystal that really has none."], "caution": "The crystal's structure or ground state is in some doubt; see the notes after the results.", "structure": {"cell": {"a": 3.265, "b": 6.134, "c": 9.395, "alpha": 104.11, "beta": 90.67, "gamma": 91.83}, "sites": [["Fe", "2i", 0.2373, 0.3636, 0.101], ["Fe", "2i", 0.2652, 0.7908, 0.6373], ["B", "2i", 0.3038, 0.3204, 0.6454], ["B", "2i", 0.3349, 0.8748, 0.1692], ["O", "2i", 0.2139, 0.0866, 0.1792], ["O", "2i", 0.2355, 0.2728, 0.4994], ["O", "2i", 0.2556, 0.5255, 0.7387], ["O", "2i", 0.262, 0.6904, 0.0571], ["O", "2i", 0.4408, 0.1419, 0.7032]], "relaxed_in": "r²SCAN+U (U = 2.5 eV on Fe)", "starting_structure": "a calculated one from the Materials Project"}, "values": {"infrared_active_lines": 24, "strongest_line_cm-1": 1379, "its_intensity_km_per_mol": 2517, "total_intensity_km_per_mol": 7705, "highest_polar_longitudinal_frequency_cm-1": 1547, "lines": [{"frequency_cm-1": 90, "symmetry": "Ag", "relative_intensity": null, "raman_active": true, "kinetic_energy": "Fe 71%, O 28%"}, {"frequency_cm-1": 91, "symmetry": "Au", "relative_intensity": 0, "raman_active": false, "kinetic_energy": "Fe 70%, O 28%"}, {"frequency_cm-1": 101, "symmetry": "Ag", "relative_intensity": null, "raman_active": true, "kinetic_energy": "Fe 66%, O 26%"}, {"frequency_cm-1": 125, "symmetry": "Ag", "relative_intensity": null, "raman_active": true, "kinetic_energy": "O 51%, Fe 40%"}, {"frequency_cm-1": 136, "symmetry": "Ag", "relative_intensity": null, "raman_active": true, "kinetic_energy": "Fe 68%, O 27%"}, {"frequency_cm-1": 149, "symmetry": "Ag", "relative_intensity": null, "raman_active": true, "kinetic_energy": "Fe 51%, O 41%"}, {"frequency_cm-1": 152, "symmetry": "Au", "relative_intensity": 4, "raman_active": false, "kinetic_energy": "O 62%, Fe 31%"}, {"frequency_cm-1": 161, "symmetry": "Au", "relative_intensity": 0, "raman_active": false, "kinetic_energy": "Fe 68%, O 29%"}, {"frequency_cm-1": 177, "symmetry": "Ag", "relative_intensity": null, "raman_active": true, "kinetic_energy": "O 53%, Fe 43%"}, {"frequency_cm-1": 179, "symmetry": "Au", "relative_intensity": 3, "raman_active": false, "kinetic_energy": "O 65%, Fe 30%"}, {"frequency_cm-1": 182, "symmetry": "Ag", "relative_intensity": null, "raman_active": true, "kinetic_energy": "Fe 55%, O 37%"}, {"frequency_cm-1": 216, "symmetry": "Au", "relative_intensity": 0, "raman_active": false, "kinetic_energy": "Fe 60%, O 36%"}, {"frequency_cm-1": 231, "symmetry": "Ag", "relative_intensity": null, "raman_active": true, "kinetic_energy": "Fe 67%, O 30%"}, {"frequency_cm-1": 238, "symmetry": "Au", "relative_intensity": 7, "raman_active": false, "kinetic_energy": "O 77%, Fe 19%", "motion": "bends B₂O₅ groups"}, {"frequency_cm-1": 242, "symmetry": "Ag", "relative_intensity": null, "raman_active": true, "kinetic_energy": "O 77%, Fe 18%", "motion": "stretches Fe–O"}, {"frequency_cm-1": 255, "symmetry": "Ag", "relative_intensity": null, "raman_active": true, "kinetic_energy": "O 74%, Fe 24%", "motion": "stretches Fe–O"}, {"frequency_cm-1": 262, "symmetry": "Au", "relative_intensity": 0, "raman_active": false, "kinetic_energy": "O 60%, Fe 32%"}, {"frequency_cm-1": 274, "symmetry": "Au", "relative_intensity": 10, "raman_active": false, "kinetic_energy": "O 72%, Fe 25%", "motion": "stretches Fe–O"}, {"frequency_cm-1": 290, "symmetry": "Ag", "relative_intensity": null, "raman_active": true, "kinetic_energy": "O 80%", "motion": "stretches Fe–O"}, {"frequency_cm-1": 290, "symmetry": "Au", "relative_intensity": 9, "raman_active": false, "kinetic_energy": "O 70%, Fe 26%", "motion": "stretches Fe–O"}, {"frequency_cm-1": 303, "symmetry": "Ag", "relative_intensity": null, "raman_active": true, "kinetic_energy": "O 78%", "motion": "stretches Fe–O"}, {"frequency_cm-1": 304, "symmetry": "Ag", "relative_intensity": null, "raman_active": true, "kinetic_energy": "O 75%", "motion": "stretches Fe–O"}, {"frequency_cm-1": 308, "symmetry": "Au", "relative_intensity": 10, "raman_active": false, "kinetic_energy": "O 62%, Fe 31%", "motion": "stretches Fe–O"}, {"frequency_cm-1": 332, "symmetry": "Au", "relative_intensity": 5, "raman_active": false, "kinetic_energy": "O 77%, Fe 19%", "motion": "stretches Fe–O"}, {"frequency_cm-1": 334, "symmetry": "Ag", "relative_intensity": null, "raman_active": true, "kinetic_energy": "O 74%, Fe 16%", "motion": "stretches Fe–O"}, {"frequency_cm-1": 372, "symmetry": "Ag", "relative_intensity": null, "raman_active": true, "kinetic_energy": "O 63%, Fe 30%", "motion": "stretches Fe–O"}, {"frequency_cm-1": 379, "symmetry": "Au", "relative_intensity": 4, "raman_active": false, "kinetic_energy": "O 73%, Fe 20%", "motion": "bends B₂O₅ groups"}, {"frequency_cm-1": 443, "symmetry": "Au", "relative_intensity": 0, "raman_active": false, "kinetic_energy": "O 81%", "motion": "bends B₂O₅ groups"}, {"frequency_cm-1": 452, "symmetry": "Ag", "relative_intensity": null, "raman_active": true, "kinetic_energy": "O 87%", "motion": "bends B₂O₅ groups"}, {"frequency_cm-1": 517, "symmetry": "Au", "relative_intensity": 0, "raman_active": false, "kinetic_energy": "O 79%, B 20%", "motion": "bends B₂O₅ groups"}, {"frequency_cm-1": 519, "symmetry": "Ag", "relative_intensity": null, "raman_active": true, "kinetic_energy": "O 78%, B 17%", "motion": "bends B₂O₅ groups"}, {"frequency_cm-1": 592, "symmetry": "Au", "relative_intensity": 8, "raman_active": false, "kinetic_energy": "O 81%, B 19%", "motion": "bends B₂O₅ groups"}, {"frequency_cm-1": 606, "symmetry": "Ag", "relative_intensity": null, "raman_active": true, "kinetic_energy": "O 80%, B 20%", "motion": "bends B₂O₅ groups"}, {"frequency_cm-1": 660, "symmetry": "Au", "relative_intensity": 15, "raman_active": false, "kinetic_energy": "B 68%, O 32%", "motion": "bends B₂O₅ groups"}, {"frequency_cm-1": 671, "symmetry": "Ag", "relative_intensity": null, "raman_active": true, "kinetic_energy": "B 64%, O 35%", "motion": "bends B₂O₅ groups"}, {"frequency_cm-1": 690, "symmetry": "Au", "relative_intensity": 0, "raman_active": false, "kinetic_energy": "B 61%, O 39%", "motion": "bends B₂O₅ groups"}, {"frequency_cm-1": 692, "symmetry": "Ag", "relative_intensity": null, "raman_active": true, "kinetic_energy": "O 78%, B 20%", "motion": "bends B₂O₅ groups"}, {"frequency_cm-1": 697, "symmetry": "Ag", "relative_intensity": null, "raman_active": true, "kinetic_energy": "B 74%, O 26%", "motion": "bends B₂O₅ groups"}, {"frequency_cm-1": 702, "symmetry": "Au", "relative_intensity": 4, "raman_active": false, "kinetic_energy": "O 60%, B 40%", "motion": "bends B₂O₅ groups"}, {"frequency_cm-1": 816, "symmetry": "Au", "relative_intensity": 1, "raman_active": false, "kinetic_energy": "O 80%, B 20%", "motion": "stretches B–O symmetrically"}, {"frequency_cm-1": 824, "symmetry": "Ag", "relative_intensity": null, "raman_active": true, "kinetic_energy": "O 80%, B 20%", "motion": "stretches B–O symmetrically"}, {"frequency_cm-1": 1016, "symmetry": "Au", "relative_intensity": 8, "raman_active": false, "kinetic_energy": "O 93%", "motion": "stretches B–O symmetrically"}, {"frequency_cm-1": 1023, "symmetry": "Ag", "relative_intensity": null, "raman_active": true, "kinetic_energy": "O 94%", "motion": "stretches B–O symmetrically"}, {"frequency_cm-1": 1130, "symmetry": "Au", "relative_intensity": 75, "raman_active": false, "kinetic_energy": "B 54%, O 46%", "motion": "stretches B–O antisymmetrically"}, {"frequency_cm-1": 1156, "symmetry": "Ag", "relative_intensity": null, "raman_active": true, "kinetic_energy": "B 57%, O 42%", "motion": "stretches B–O antisymmetrically"}, {"frequency_cm-1": 1257, "symmetry": "Au", "relative_intensity": 21, "raman_active": false, "kinetic_energy": "B 67%, O 33%", "motion": "stretches B–O symmetrically"}, {"frequency_cm-1": 1264, "symmetry": "Ag", "relative_intensity": null, "raman_active": true, "kinetic_energy": "B 65%, O 35%", "motion": "stretches B–O symmetrically"}, {"frequency_cm-1": 1377, "symmetry": "Ag", "relative_intensity": null, "raman_active": true, "kinetic_energy": "B 73%, O 27%", "motion": "stretches B–O antisymmetrically"}, {"frequency_cm-1": 1379, "symmetry": "Au", "relative_intensity": 100, "raman_active": false, "kinetic_energy": "B 75%, O 25%", "motion": "stretches B–O antisymmetrically"}, {"frequency_cm-1": 1429, "symmetry": "Ag", "relative_intensity": null, "raman_active": true, "kinetic_energy": "B 74%, O 25%", "motion": "stretches B–O antisymmetrically"}, {"frequency_cm-1": 1460, "symmetry": "Au", "relative_intensity": 18, "raman_active": false, "kinetic_energy": "B 71%, O 29%", "motion": "stretches B–O antisymmetrically"}]}, "ground_state": {"method": "r²SCAN+U", "program": "dft", "energy_above_hull_meV_per_atom": 8, "magnetic_order": "antiferromagnetic"}, "notes_on_the_results": {"notes": ["The Born charges, as means over directions and each element's atoms, are 2.33 for Fe, 2.32 for B and −1.86 for O. A line's dipole needn't follow from the mean Born charges, since their principal values run from 0.76 to 3.40 for B and from −3.07 to −0.85 for O.", "The remaining notes are on the crystal's structure and ground state.", "The lowest calculated mixture of competing phases rests on the fitted energy of Fe, with which that metal's compounds are usually off by 0.1 eV for each of its atoms, and seldom by over 0.3. Alloys and other metal-rich compounds of Fe are left out in r²SCAN+U, and one of them might lower the mixture."]}, "run_times": {"this_property": ["r²SCAN+U finite-difference Γ-point phonons with their ground state (36 atoms, 32 k-points, spin-polarised): 2.3 h on 16 vCPUs (AMD EPYC).", "r²SCAN+U single point with Berry-phase polarisation, 55 runs (36 atoms, 42 k-points, spin-polarised): 2.0 to 7.0 min each on 16 vCPUs, summing to 3.7 h.", "HSE06 single point (36 atoms, 12 k-points, spin-polarised): 13 min on 16 vCPUs (AMD EPYC).", "HSE06 DFPT permittivity and Born charges with their ground state (36 atoms, 12 k-points, spin-polarised): 36 min on 32 vCPUs (AMD EPYC).", "Together these used 118 vCPU-hours."]}}